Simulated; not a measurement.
{"formula": "La2NiRhGe4", "space_group": "Amm2", "property": "surface energy and work function", "of": {"face": "(0 1 1)", "terminations": ["La, with Ge at 0.58 Å and Rh at 0.88 Å beneath it as cut", "La, with Ge at 0.62 Å and Ni at 0.89 Å beneath it as cut"]}, "method": {"name": "r²SCAN on a slab", "program": "dft", "known_error": "In our r²SCAN tests, work functions were 0.2 eV too low on average and up to 0.7 (37 faces of 16 crystals), and five elements' mean surface energies within 21% of measurement; compounds' are untested."}, "notes": ["The slab has no spin, so any moment that Ni would take up at the face is left out.", "The surface stress is rough: in our test on one face of a metal, it went from 0.8 to 1.9 N/m with the mesh and the thickness.", "The slab's two sides differ, so its energy and stress are their means, and any pair of numbers is in the order of the terminations.", "The slab is bare and stoichiometric. A learned potential (PET-OMat) chose its cut and starting positions, from which r²SCAN relaxed it, with its middle held. A reconstruction may have been missed, and no other thickness was tried."], "values": {"mean_surface_energy_J_per_m2": 1.2, "work_function_eV": [3.02, 3.04], "mean_tensile_surface_stress_averaged_over_directions_N_per_m": 1.5, "outer_atoms_move_out_from_slab_middle_A": [{"La": -0.23}, {"La": -0.26}]}, "structure": {"cell": {"a": 4.289, "b": 4.363, "c": 17.106}, "sites": [["La", "2a", 0, 0, 0], ["La", "2b", 0.5, 0, 0.2173], ["Ni", "2a", 0, 0, 0.7896], ["Rh", "2b", 0.5, 0, 0.4258], ["Ge", "2a", 0, 0, 0.3542], ["Ge", "2a", 0, 0, 0.6525], ["Ge", "2b", 0.5, 0, 0.5678], ["Ge", "2b", 0.5, 0, 0.854]], "relaxed_in": "r²SCAN", "starting_structure": "a calculated one from the Open Quantum Materials Database", "slab": {"atoms": 24, "thickness_A": 12.7, "surface_cell": {"a": 4.29, "b": 8.83, "gamma": 90.0}}}, "ground_state": {"method": "r²SCAN", "program": "dft", "energy_above_hull_meV_per_atom": 1, "magnetic_order": "none"}, "notes_on_the_results": {"notes": ["The cut breaks 21.1 La–Ge (3.20 to 3.40 Å), 5.3 La–Ni (3.30 Å), 5.3 La–Rh (3.31 Å), 2.6 Ni–Ge (2.45 Å) and 2.6 Rh–Ge (2.50 Å) bonds per nm², for the two new faces together."]}, "run_times": {"this_property": ["The learned potential PET-OMat, first guess at the structure, which DFT may not use (8 atoms): 8 s on 4 vCPUs (AMD EPYC).", "The learned potential PET-OMat, screening and relaxations of candidate slabs, 4 runs (at most 112 atoms): from 18 s (1 face) to 3.0 min (13 faces) on 16 vCPUs, summing to 4.4 min.", "r²SCAN relaxation in a fixed cell, 5 runs (cell with vacuum): from 26 s (16 atoms, 81 k-points, 4 steps) to 78 s (32 atoms, 45 k-points, 6 steps) on 16 vCPUs (AMD EPYC), summing to 4.7 min.", "r²SCAN single point, 10 runs: from 27 s (8 atoms, 1,456 k-points) to 89 s (24 atoms, 91 k-points, cell with vacuum) on 16 vCPUs, summing to 8.6 min.", "Together these used 4.7 vCPU-hours.", "These runs were for 5 cuts of its faces together."]}}